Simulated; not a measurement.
{"formula": "Co4PdPt3", "space_group": "C2/m", "property": "magnetic ground state among collinear orders", "method": {"name": "r²SCAN", "program": "dft", "known_error": "On metals of V to Ni other than oxides and halides in our tests, it told rightly whether a magnet has a net moment or is an antiferromagnet in 82 of 96, made strong magnets' net moments 14% too large on average, and gave moments to 13 of 22 that have no magnetic order. Its competing phases and elements may have used any of our builds. Put on one zero, their energies agreed within 0.13 meV per atom in nine of ten, but about one magnetic run in fifty ended in another state."}, "notes": ["The moments are spins alone, and a site's is that within a sphere whose radius is about 0.4 of its atom's shortest bond.", "A label such as Co1 counts that element's sites, in the structure's order.", "The values with spin–orbit coupling rest on a further run, with no atom moved and the spins started along c. All the others leave it out.", "Moments that are too large can reverse the polarisation's sign, as they do in iron.", "r²SCAN puts the magnetic metals Cr, Fe and Co too low in energy beside many of their compounds, so one that has been made can seem unstable, most of all where that element is among its competing phases.", "In our tests r²SCAN made most magnetic metals' net moments too large, a few by over half. A weak moment can be several times too large, and even a large one may not be real."], "caution": "Some of these results are doubtful; see the notes after them.", "structure": {"cell": {"a": 17.676, "b": 2.694, "c": 4.624, "beta": 104.66}, "sites": [["Co", "4i", 0.2474, 0, 0.2819], ["Co", "4i", 0.3673, 0, 0.7047], ["Pd", "2a", 0, 0, 0], ["Pt", "2d", 0, 0.5, 0.5], ["Pt", "4i", 0.1345, 0, 0.7988]], "relaxed_in": "r²SCAN", "starting_structure": "a calculated one from the Alexandria database"}, "values": {"magnetic_order": "ferromagnetic", "kind_of_order_is_decided_in_this_method": true, "net_moment_μB_per_formula_unit": 9.41, "magnetisation_T": 1.03, "site_moments_μB": {"Co1": 2.13, "Co2": 2.16, "Pd": 0.3, "Pt1": 0.28, "Pt2": 0.38}, "spin_polarisation_at_fermi_level_percent": -56, "with_spin_orbit": {"sizes_of_spin_moments_μB": {"Co": 2.13, "Pd": 0.27, "Pt": {"from": 0.24, "to": 0.36}}, "net_spin_moment_μB_per_formula_unit": 9.22}, "without_it_on_the_same_k_points": {"sizes_of_spin_moments_μB": {"Co": 2.14, "Pd": 0.28, "Pt": {"from": 0.27, "to": 0.37}}, "net_spin_moment_μB_per_formula_unit": 9.31}, "list_of_orders": [{"order": "parallel spins", "energy_meV_per_magnetic_atom": 0}, {"order": "spins opposed in none of the Co1–Co1 pairs at 2.41 Å, none at 2.95 Å and all of the Co2–Co2 pairs at 4.81 Å", "energy_meV_per_magnetic_atom": 10.6}, {"order": "spins opposed in none of the Co1–Co1 pairs at 2.41 Å, all at 2.95 Å and all of the Co2–Co2 pairs at 4.81 Å", "energy_meV_per_magnetic_atom": 60}, {"order": "spins opposed in all of the Co1–Co1 pairs at 2.41 Å, none at 2.95 Å and none of the Co2–Co2 pairs at 4.81 Å", "energy_meV_per_magnetic_atom": 231}]}, "ground_state": {"method": "r²SCAN", "program": "dft", "energy_above_hull_meV_per_atom": 69}, "notes_on_the_results": {"notes": ["By their coarse meshes of k-points, the list's energies can be several meV off.", "The polarisation is averaged over about 0.1 eV, and is negative since it favours the minority spin.", "This is the lowest state found from 26 collinear starts. The list's distances and energies, per Co, are from rougher runs with fewer k-points, on the structure relaxed from parallel spins. With the two compared states relaxed and with the full k-points, the best other state lies 10.6 meV per Co higher. The list leaves out further states, from +63 up."]}}